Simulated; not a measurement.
{"formula": "Rb2(OH)Br", "space_group": "P2_1/m", "property": "point defect", "of": {"defect": "Ba on Rb's site", "site": ["Rb", "2e", 0.2175, 0.25, 0.9643]}, "method": {"name": "r²SCAN+rVV10 supercell at one k-point, searched from several starting structures in PBEsol, relaxed in VASP, given its energies by single points in our DFT code, corrected for its size, and set against HSE06's band edges", "program": "VASP 6.6.1 for the supercells' structures, with our DFT code for their energies, our DFT code for the band edges and the permittivity, and pydefect 0.10.1 for the correction", "known_error": "Twenty donors' levels were 0.15 eV from measured ones on average, but the seven deeper than 0.1 eV were 0.4 off and the worst 1.4; formation energies were 0.5 eV off for Schottky and Frenkel pairs, nearly all in halides, and a like calculation of neutral oxygen vacancies was 0.8 eV off. All those tests but the oxygen vacancies' had VASP's energies for the supercells, and not our DFT code's. The cells weren't relaxed again in our DFT code, which would usually change the energies only slightly."}, "notes": ["Charges from +1 to −1 were calculated, in a supercell of 50 atoms whose images lie 10.3 Å apart. There, at one mean-value k-point, away from Γ, VASP relaxed eleven defect structures with PBEsol, and then, with r²SCAN+rVV10, the best at each charge that the defect held. A relaxation stops, often at its first step in the second functional, once it is predicted to gain under 4 meV more in the first or 8 meV in the second, and that gain is counted. One that runs out of steps may have up to 50 meV left. The size correction (after Kumagai and Oba) uses a static permittivity of 4.9 to 6.2 by axis. Of two sites it is on the one that is lowest at a charge of +1, by 0.29 eV in PBEsol. Its other charges were started only there, and on another site its levels may differ.", "The remaining notes are on the crystal's structure and ground state.", "The gap in r²SCAN+rVV10 is typically 20 to 30% too narrow, by our tests."], "caution": "Some of these results are doubtful; see the notes after them.", "values": {"host_band_gap_eV": 5.05, "stable_charges": [1, 0], "further_charges_may_be_stable": true, "transition_levels": [{"charges": "+1/0", "above_valence_band_eV": 4.87, "below_conduction_band_eV": 0.18, "kind": "shallow donor"}], "formation_energy_with_fermi_level_at_valence_band_top_eV": {"+1": -2.9, "0": 1.97}, "formation_energy_with_fermi_level_in_mid_gap_eV": -0.37, "growth_for_these_energies": {"favours_the_defect": "most", "chemical_potentials_from_elements_at_0_K_eV": {"Ba": -2.0, "Rb": 0.0}, "in_equilibrium_with": ["the phases into which the crystal would decompose, in its place", "H₂ gas at 1000 K and 1 bar", "solid RbOH from the Materials Project", "solid BaO from the Materials Project"]}}, "structure": {"cell": {"a": 6.848, "b": 4.43, "c": 8.845, "beta": 108.38}, "sites": [["Rb", "2e", 0.207, 0.25, 0.3831], ["Rb", "2e", 0.2175, 0.25, 0.9643], ["O", "2e", 0.808, 0.25, 0.8291], ["H", "2e", 0.6595, 0.25, 0.7886], ["Br", "2e", 0.6764, 0.25, 0.3016]], "relaxed_in": "r²SCAN+rVV10", "starting_structure": "a calculated one from the Materials Project"}, "ground_state": {"method": "r²SCAN+rVV10", "program": "our DFT code", "energy_above_hull_meV_per_atom": 9, "magnetic_order": "none"}, "notes_on_the_results": {"notes": ["Aligned by the mean electrostatic potential, HSE06's valence-band top lies 0.76 eV below r²SCAN+rVV10's, and its conduction-band bottom 0.30 eV above r²SCAN+rVV10's, whose gap is 3.99 eV with the supercell's settings. Unless it is said below, a deep level stays put while those edges move, so its depth changes by that edge's shift.", "The formation energies and levels are from single points in our DFT code with r²SCAN+rVV10, at the same k-point, on the structures that VASP relaxed: the perfect cell's and the defect's at a charge of +1. The elements' energies are our DFT code's too, as the chemical potentials are. The structures, the spins, the orbitals that decide which states count and the band masses are VASP's. So are r²SCAN's own gap and band edges above.", "The level (+1/0) is shallow: no deeper state of its electron was found by a search that began in PBEsol, and a hydrogen-like model with a calculated band mass of 0.4 free-electron masses binds it by roughly 0.18 eV.", "At a charge of +1, it has 3 O at 2.50 to 2.63 Å, 2 H at 2.94 Å and 3 Br at 3.37 to 3.44 Å, where Rb had 3 O at 2.68 to 2.91 Å, 2 H at 3.04 Å and 3 Br at 3.47 to 3.59 Å.", "These energies put the crystal 9 meV per atom above its competing phases of other formulas, which is within the functional's error, so it is taken as level with them, which narrows the chemical potentials' range or fixes them.", "At a charge of −1 the extra electrons spread widely from each of the search's usual starting structures that settled in PBEsol, whose conduction band lies too low. So four distorted starting structures were relaxed again at a k-point where that band lies 0.79 eV higher. None gave a settled structure with those electrons localised in the gap. A DX centre isn't ruled out.", "Br₂, H₂ and O₂ are taken as no richer than at 1000 K and 1 bar, and all else is at 0 K. With the Fermi level less than 2.90 eV above the valence-band top its energy is below zero, so it would form until it had pushed the Fermi level back.", "Only the nearest neighbours are listed, so longer bonds may be left out. HSE06 often makes so wide a gap too narrow, by a few tenths of an eV or, in the widest, by over 2 eV, so levels may lie further from one edge or both than is given, and one just inside the true gap may be missed. The edges' error also passes into the formation energies of charged states, and of those with a shallow or localised carrier."]}, "run_times": {"this_property": ["Our DFT code, r²SCAN single point, 2 runs (10 atoms): 7 s (36 k-points) and 13 s (144 k-points) on 4 vCPUs (AMD EPYC).", "Our DFT code, r²SCAN single point with band energies (10 atoms, 36 k-points, bands at 96 k-points): 9 s on 16 vCPUs (AMD EPYC).", "Our DFT code, r²SCAN single point with band energies (10 atoms, 36 k-points, bands at 37 k-points): 7 s on 4 vCPUs (AMD EPYC).", "Our DFT code, HSE06 single point with band energies (10 atoms, 30 k-points, bands at 3 k-points): 73 s on 16 vCPUs (Intel Xeon).", "Our DFT code, r²SCAN single point with band energies (10 atoms, 80 k-points, bands at 4 k-points): 9 s on 4 vCPUs (Intel Xeon).", "Our DFT code, r²SCAN DFPT Γ-point phonons, permittivity and Born charges with their ground state (10 atoms, 36 k-points, further k-points of its own for the field's response): 23 s on 16 vCPUs (Intel Xeon).", "pydefect, finite-size charge corrections, 10 runs: 2 to 3 s each on 4 vCPUs (AMD EPYC), summing to 22 s.", "Our DFT code, r²SCAN+rVV10 single point, 2 runs (50 atoms, 1 k-point): 93 s and 96 s (charged cell) on 4 vCPUs (Intel Xeon).", "Our DFT code, r²SCAN+rVV10 single point with band energies (10 atoms, 80 k-points, bands at 4 k-points): 8 s on 4 vCPUs (Intel Xeon).", "Its runs, timed or not, include those on the perfect crystal, and any on an element, but not those behind its hull of competing phases."]}}